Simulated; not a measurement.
{"formula": "UHTeBr", "space_group": "R3m", "property": "band gap", "method": {"name": "HSE06, without phonons or spin–orbit coupling", "program": "dft", "known_error": "We have no test on such magnets, and in our tests on four magnetic dioxides of actinides HSE06 missed the measured gap by 0.3 eV on average."}, "notes": ["The least direct gap is taken within one spin.", "HSE06's band edges were sought on its k-mesh, at points where the ground state's bands lie at or near their edges, and where its own levels pointed to a narrower gap. So a place that symmetry doesn't fix is usually taken from those bands, and is only rough.", "HSE06 with spin–orbit coupling isn't set up here for magnets.", "Spin–orbit coupling, which is left out, splits a partly filled f shell, and may change this gap markedly.", "Coordinates of k are in the reciprocal axes of the conventional cell.", "The remaining notes are on the crystal's structure and ground state.", "A partly filled 5f shell has several states in r²SCAN, and a calculation can end in one that is up to 0.1 eV per atom above the lowest, with another gap and another ranking of the magnetic orders. In our tests, r²SCAN's volumes for metals with moments on uranium ran from 4% too small to 7% too large.", "DFT can miss strong correlation in the 5f bands of uranium, so the real states at the Fermi level may be quite different.", "r²SCAN+rVV10 can give a metal moments that are too large, or that the real one lacks, and can choose the wrong order."], "caution": "Some of these results are doubtful; see the notes after them.", "values": {"band_gap_eV": 0.83, "gap_type": "indirect", "valence_top_at": "near k = (0.47, 0, 0.51)", "conduction_bottom_at": "near k = (0, 0.43, 0.75)", "least_direct_gap_eV": 0.86, "least_direct_gap_at": "near k = (0.48, 0, 0.41)", "band_gap_with_spin_orbit_eV": null}, "structure": {"cell": {"a": 3.918, "c": 21.891}, "sites": [["U", "3a", 0, 0, 0], ["H", "3a", 0, 0, 0.332], ["Te", "3a", 0, 0, 0.7609], ["Br", "3a", 0, 0, 0.5777]], "relaxed_in": "r²SCAN+rVV10", "starting_structure": "a calculated one from the Alexandria database"}, "ground_state": {"method": "r²SCAN+rVV10", "program": "dft", "energy_above_hull_meV_per_atom": 27, "band_gap_eV": 0.0, "band_gap_with_spin_orbit_eV": 0.0, "magnetic_order": "ferromagnetic", "kind_of_order_is_decided_in_this_method": false}, "notes_on_the_results": {"notes": ["Both edges belong to the majority spin.", "HSE06's state is the lower of two that were found with the d or f orbitals filled differently, by 42 meV per atom.", "The structure was relaxed as a metal's, since r²SCAN+rVV10 leaves it no gap.", "The remaining notes are on the crystal's structure and ground state.", "The ground state's moments on uranium are the spins alone, without the orbital moments that spin–orbit coupling brings. The real moments on uranium, and their order, may be quite different, and in many such metals they vanish.", "The magnetic order is undecided, since the lowest states are too close to rank with confidence.", "The ground state's bands, in r²SCAN+rVV10, touch or overlap only slightly, and that functional can close a real gap."]}, "run_times": {"this_property": ["HSE06 single point with band energies, 4 runs (4 atoms, 196 k-points, spin-polarised): from 1.9 min (bands at 6 k-points) to 6.1 min (bands at 15 k-points) on 16 vCPUs (AMD EPYC), summing to 19 min.", "PBEsol+U single point, 3 runs (4 atoms, 32 k-points, spin-polarised): 6 to 10 s each on 4 vCPUs, summing to 25 s.", "PBEsol+U search for the lowest filling of the orbitals (4 atoms, 32 k-points, spin-polarised, light settings): 13 s on 4 vCPUs (AMD EPYC).", "Together these used 5.1 vCPU-hours."]}}